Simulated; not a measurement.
{"formula": "Cs4B9Se9", "space_group": "P-1", "property": "effective masses", "method": {"name": "r²SCAN+rVV10 without spin–orbit coupling or phonons, as the bare bands' conductivity masses, averaged over each edge's carriers at 300 K", "program": "The DFT code and BoltzTraP2 26.3.1", "known_error": "In our tests against HSE06 with spin–orbit coupling, r²SCAN's mean masses were 8% off for the electrons of 12 semiconductors and 13% off for the holes of nine, which were mostly too light."}, "notes": ["A carrier's mass is the harmonic mean over directions.", "The distance to the next band is the least at one k-point, among the states within 0.1 eV of the edge.", "Coordinates of k are in the reciprocal axes of the conventional cell.", "The remaining notes are on the crystal's structure and ground state.", "The gap in r²SCAN+rVV10 is typically 20 to 30% too narrow, by our tests."], "values": {"electron_mass_mₑ": 2.7, "electron_masses_by_direction_mₑ": {"at 18° from [110]": 1.7, "at 19° from a": 3.5, "at 6° from the normal to the ab plane": 4.4}, "electron_density_of_states_mass_mₑ": 4.3, "effective_density_of_conduction_states_at_300_K_per_cm3": 2.2e+20, "conduction_bottom_at": "Γ", "distance_to_the_next_conduction_band_eV": 0.01, "hole_mass_mₑ": 1.7, "hole_masses_by_direction_mₑ": {"at 2° from [01−1]": 0.98, "at 12° from [111]": 2.0, "at 13° from [1−1−1]": 4.9}, "hole_density_of_states_mass_mₑ": 1.8, "effective_density_of_valence_states_at_300_K_per_cm3": 6.1e+19, "valence_top_at": "zone-boundary point k = (0.5, 0, 0)", "distance_to_the_next_valence_band_eV": 0.09}, "structure": {"cell": {"a": 10.652, "b": 10.712, "c": 11.031, "alpha": 103.53, "beta": 91.33, "gamma": 109.39}, "sites": [["Cs", "2i", 0.0048, 0.1423, 0.3741], ["Cs", "2i", 0.3686, 0.1123, 0.134], ["Cs", "2i", 0.3741, 0.7458, 0.5263], ["Cs", "2i", 0.3821, 0.3289, 0.7426], ["B", "2i", 0.025, 0.3822, 0.8787], ["B", "2i", 0.0311, 0.658, 0.9803], ["B", "2i", 0.0374, 0.4902, 0.1449], ["B", "2i", 0.1311, 0.5591, 0.9186], ["B", "2i", 0.1354, 0.4539, 0.022], ["B", "2i", 0.1374, 0.6233, 0.0832], ["B", "2i", 0.181, 0.857, 0.3066], ["B", "2i", 0.2367, 0.8307, 0.8552], ["B", "2i", 0.253, 0.423, 0.2589], ["Se", "2i", 0.0175, 0.2289, 0.7297], ["Se", "2i", 0.0823, 0.8419, 0.9464], ["Se", "2i", 0.0974, 0.4744, 0.311], ["Se", "2i", 0.2637, 0.0131, 0.4434], ["Se", "2i", 0.2775, 0.6578, 0.8283], ["Se", "2i", 0.2896, 0.4067, 0.0801], ["Se", "2i", 0.2895, 0.7749, 0.1938], ["Se", "2i", 0.3424, 0.9815, 0.796], ["Se", "2i", 0.3662, 0.3969, 0.3789]], "relaxed_in": "r²SCAN+rVV10", "starting_structure": "a measured one from the Crystallography Open Database"}, "ground_state": {"method": "r²SCAN+rVV10", "program": "dft", "energy_above_hull_meV_per_atom": 0, "magnetic_order": "none"}, "run_times": {"this_property": ["r²SCAN+rVV10 single point with band energies, 6 runs (44 atoms, 12 k-points): from 12 s (bands at 1 k-point) to 2.9 min (bands at 206 k-points) on 16 vCPUs (AMD EPYC), summing to 11 min.", "BoltzTraP2, band interpolation and Boltzmann transport (44 atoms, 13 bands, 458 irreducible k-points): 4 s on 4 vCPUs (Intel Xeon).", "Together these used 3.1 vCPU-hours."]}}